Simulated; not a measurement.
{"fragment": "cyclo[CH2CH2CHCHCH]", "formula": "C5H7", "face": "IrAl(110)", "about": "Part of a network of reactions for the thermal atomic layer deposition of IrAl on itself. The slab was cut from the crystal at rev-vdW-DF2's lattice (a = 3.006 Å), and is 6.5 Å thick, with its lowest 50% of atoms held and Al and Ir outermost. In rev-vdW-DF2 it had the lowest surface energy, by only 1 to 3%, of 8 endings of 5 low-index faces that aren't polar, each in its smallest cell, at chemical potentials midway between those of the film's equilibria with its two neighbouring solids. In rev-vdW-DF2's tests of this slab with Cl, CO and an adatom, a finer k-mesh than the energies' moved an energy of adsorption by up to 0.04 eV (2.2%), a wider cell (where the site was the same) by 0.02 eV (1.0%), and more held layers by 0.08 eV (4.1%), where the percentages are of those energies' mean size.", "method": "Plane-wave PAW DFT. rev-vdW-DF2 made the structures and vibrations, from starts that learned potentials proposed, and r²SCAN+rVV10, optB88-vdW and RPBE are single points on those structures. optB88-vdW is close kin to rev-vdW-DF2, so their agreement shows little, and RPBE has no dispersion, so it binds large fragments too weakly. A star marks what is adsorbed. Each fragment is alone in its cell on a clean face, where a film that grows is crowded and rough. Energies are electronic, with no zero-point energy unless they say so. The slab is Al32Ir32, with its lowest 32 atoms held, in a cell of 1.02 nm² by 22.5 Å, with a dipole correction. Its k-mesh is 2×2 shifted for structures and 3×3 for energies, which are extrapolated from a Gaussian smearing of 0.2 eV. Each energy had a search for lower electronic states. rev-vdW-DF2's also tested for a magnet, and the other methods have spin only where it found one. Free molecules and solids were relaxed in rev-vdW-DF2 too, in cells and meshes of their own, and each method has one cutoff for them and the slab. Atoms count as bonded within 1.22 times the sum of their covalent radii plus 0.1 Å, and hollows of different stacking aren't told apart. Wavenumbers are with the slab held still, so by the reduced mass the stretch of a bond to one of its atoms is too low, by up to about half where that atom is much the lighter.", "search": "The learned potential PET-MAD relaxed 112 starts, which were made by docking it at random sites. It then tried 96 changes to the lowest. Another learned potential relaxed 144 more starts. DFT relaxed 3 of the proposed structures.", "known_errors": ["Against 9 binding energies of H, O and small molecules on Ru, Rh and Ir, derived from measurements, the mean absolute error was 0.33 eV (29% of the mean size) in rev-vdW-DF2, 0.49 (43%) in r²SCAN+rVV10, 0.33 (29%) in optB88-vdW and 0.29 (25%) in RPBE. In rev-vdW-DF2, all of them were too strong. RPBE's error is mostly that of NH₃ and two alkanes, which it binds too weakly or not at all. In rev-vdW-DF2, 7 differences between them of over 0.2 eV (0.61 on average) were 25% off, and 100% had the right sign. So rev-vdW-DF2 missed our pass mark (0.2 eV and 25%, with differences under 50% off and 85% right in sign). Trends between faces are barely tested. No measured case had a halogen, a precursor or a large ligand, or was on Mo or a compound.", "A random 75 early fragments were searched again, about three times as hard and from another seed. In rev-vdW-DF2 that found a state over 0.1 eV lower (3% of a mean formation energy) in 6 of them, by at most 0.8 eV. The larger ones among them had had about 50 to 65 starts on PET-MAD, where later ones have 112."], "first_starts_that_became_something_else_on_PET-MAD": {"[CH]1[CH]2[CH2][CH2][CH]12*": 2, "cyclo[CCHCH2CH2CH]* + H*": 2}, "formation_energy_eV": {"reaction": "5 CH4(g) → cyclo[CH2CH2CHCHCH]* + 6.5 H2(g)", "rev-vdW-DF2": 3.93, "r²SCAN+rVV10": 4.39, "optB88-vdW": 4.04, "RPBE": 5.63, "range": "1.70 eV, 38% of their mean size (0.46 eV without RPBE)", "signs": "agree"}, "in_rev-vdW-DF2": {"bonded": "C to 1 Ir (×3)", "bonds_to_the_slab_Å": {"C1–Ir(s)": [2.26], "C3–Ir(s)": [2.19], "C11–Ir(s)": [2.23]}, "own_bonds_Å": {"C1–C3": 1.5, "C3–C5": 1.55, "C5–C8": 1.55, "C1–C11": 1.44, "C8–C11": 1.53}, "bader_charge_e": -0.29, "bader_charges_e": {"C1": -0.18, "C3": -0.1, "C5": 0.03, "C8": 0.01, "C11": -0.11}, "work_function_eV": {"clean": 5.22, "with_it": 4.45}, "d_band_centre_of_the_bonded_atoms_when_clean_eV": -1.69, "largest_move_of_a_slab_atom_Å": 0.21, "wavenumbers_cm-1": "61 93 134 214 226 353 414 541 666 716 789 853 865 882 911 952 965 999 1062 1068 1124 1163 1212 1242 1247 1297 1338 1429 1448 2831 2910 2949 2979 2982 3003 3070", "poses_and_their_eV_above_it_on_the_structures_mesh": [["C to 1 Ir (×3)", 0.0], ["C to 1 Ir (×3)", 0.7]], "structure_Å": "C1 0.00 0.00 1.91; H2 -0.69 0.80 2.19; C3 -0.44 -1.43 2.01; H4 -1.43 -1.55 2.46; C5 0.66 -2.10 2.86; H6 0.86 -3.15 2.60; H7 0.32 -2.10 3.91; C8 1.92 -1.20 2.74; H9 2.36 -1.01 3.73; H10 2.74 -1.67 2.16; C11 1.41 0.11 2.15; H12 1.83 1.05 2.53; Ir(s) 1.09 0.37 -0.04; Ir(s) -0.58 -2.02 -0.09"}, "run_times": ["a search for a fragment's poses with the learned potential PET-MAD (76 atoms): 301 s on 16 vCPUs (AMD EPYC).", "relaxations with a learned potential, and not DFT (76 atoms): 15 s on one shared H100.", "rev-vdW-DF2 relaxation of a slab, 4 runs (64 to 76 atoms): 18 to 125 s each on 16 vCPUs (AMD EPYC).", "rev-vdW-DF2 single point on a slab, with a search for lower electronic states, 3 runs (64 to 76 atoms): 18 to 716 s each on 16 vCPUs (AMD EPYC, Intel Xeon).", "r²SCAN+rVV10 single point on a slab, with a search for lower electronic states, 2 runs (64 to 76 atoms): 67 to 114 s each on 16 vCPUs (AMD EPYC, Intel Xeon).", "optB88-vdW single point on a slab, with a search for lower electronic states, 2 runs (64 to 76 atoms): 24 to 36 s each on 16 vCPUs (AMD EPYC).", "RPBE single point on a slab, with a search for lower electronic states, 2 runs (64 to 76 atoms): 18 to 32 s each on 16 vCPUs (AMD EPYC, Intel Xeon).", "rev-vdW-DF2 force constants of an adsorbate by finite differences in the DFT code, 2 runs (76 atoms): 527 to 585 s each on 16 vCPUs (Intel Xeon)."]}